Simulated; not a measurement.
{"formula": "Ca3Fe2TiO8", "space_group": "P2_1", "property": "magnetic ground state among collinear orders", "method": {"name": "r²SCAN+U (U = 2.5 eV on Fe and 1.4 eV on Ti)", "program": "dft", "known_error": "On oxides and halides with a U in our tests, it told rightly whether a magnet has a net moment or is an antiferromagnet in 158 of 184, missed measured ordered moments by 0.3 μB on average, and gave an order to 10 of 11 that really have none. Its competing phases and elements may have used any of our builds. Put on one zero, their energies agreed within 0.13 meV per atom in nine of ten, but about one magnetic run in fifty ended in another state."}, "notes": ["The moments are spins alone, and a site's is that within a sphere whose radius is about 0.4 of its atom's shortest bond.", "A label such as Fe1 counts that element's sites, in the structure's order.", "In our tests on oxides, the gap in r²SCAN with a U missed measured ones by 0.5 eV on average, and was about as often too wide as too narrow."], "caution": "Some of these results are doubtful; see the notes after them.", "structure": {"cell": {"a": 5.52, "b": 5.467, "c": 11.162, "beta": 90.06}, "sites": [["Ca", "2a", 0.2268, -0.0006, 0.1864], ["Ca", "2a", 0.2272, 0, 0.8137], ["Ca", "2a", 0.2287, 0.0655, 0.4993], ["Fe", "2a", 0.2564, 0.531, 0.3283], ["Fe", "2a", 0.3129, 0.4767, 0.9995], ["Ti", "2a", 0.2654, 0.5305, 0.6641], ["O", "2a", 0.0196, 0.8103, 0.3534], ["O", "2a", 0.0295, 0.8042, 0.6457], ["O", "2a", 0.1725, 0.5631, 0.8548], ["O", "2a", 0.1739, 0.5617, 0.1447], ["O", "2a", 0.3394, 0.5133, 0.5022], ["O", "2a", 0.3766, 0.1324, 0.0002], ["O", "2a", 0.4694, 0.2596, 0.7043], ["O", "2a", 0.4767, 0.2526, 0.2968]], "relaxed_in": "r²SCAN+U (U = 2.5 eV on Fe and 1.4 eV on Ti)", "starting_structure": "a calculated one from the Materials Project"}, "values": {"magnetic_order": "antiferromagnetic", "kind_of_order_is_decided_in_this_method": true, "net_moment_μB_per_formula_unit": 0.0, "site_moments_μB": {"Fe1": [3.96, -3.96], "Fe2": [3.69, -3.69], "O1": [0.08, -0.08], "O2": [0.09, -0.09], "O3": [0.17, -0.17], "O4": [0.1, -0.1], "O5": [0.08, -0.08], "O7": [0.09, -0.09], "O8": [0.09, -0.09]}, "list_of_orders": [{"order": "the ground state's order (spins opposed in all of the Fe2–Fe2 pairs at 3.43 Å, all of the Fe1–Fe2 pairs at 3.73 Å, none of the Fe2–Fe2 pairs at 4.40 Å and all of the Fe1–Fe1 pairs at 5.39 Å)", "energy_meV_per_magnetic_atom": -97}, {"order": "spins opposed in all of the Fe2–Fe2 pairs at 3.43 Å, all of the Fe1–Fe2 pairs at 3.73 Å, none of the Fe2–Fe2 pairs at 4.40 Å and none of the Fe1–Fe1 pairs at 5.39 Å", "energy_meV_per_magnetic_atom": -95}, {"order": "spins opposed in all of the Fe2–Fe2 pairs at 3.43 Å, all of the Fe1–Fe2 pairs at 3.73 Å, all of the Fe2–Fe2 pairs at 4.40 Å and all of the Fe1–Fe1 pairs at 5.39 Å", "energy_meV_per_magnetic_atom": -94}, {"order": "parallel spins", "energy_meV_per_magnetic_atom": 0}]}, "ground_state": {"method": "r²SCAN+U", "program": "dft", "energy_above_hull_meV_per_atom": 9}, "notes_on_the_results": {"notes": ["By their coarse meshes of k-points, the list's energies can be several meV off.", "Spins are opposed in all of the Fe2–Fe2 pairs at 3.43 Å and in all of the Fe1–Fe2 pairs at 3.69 Å.", "This is the lowest state found from 19 collinear starts. The list's distances and energies, per Fe, are from rougher runs with fewer k-points, on the structure relaxed from parallel spins. With the two compared states relaxed and with the full k-points, this state lies 103 meV per Fe below parallel spins. In rougher runs, whose k-points may differ, another magnetic order lies only 2.7 meV per Fe above the one that is given, and has a gap in r²SCAN+U that is about 0.4 eV narrower. The list leaves out further states, from −90 up."]}}